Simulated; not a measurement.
{"formula": "FrFe2F6", "space_group": "I4_1/amd", "property": "relaxed structure and formation energy", "method": {"name": "r²SCAN+U (U = 2.5 eV on Fe)", "program": "dft", "known_error": "On oxides and halides with a U in our tests, it missed measured formation enthalpies by 0.03 eV per atom and volumes by 1% on average."}, "notes": ["DFT took every step of the relaxation. No distortion of lower symmetry was looked for, except any that an order of spins or orbitals brings, so the crystal may be unstable against one.", "The values with spin–orbit coupling rest on a further run, with no atom moved and the spins started along c. All the others leave it out.", "The hull is built from a list of measured and predicted phases of these elements, in the same method. Most of those were relaxed by a learned potential and then loosely by DFT, which in a few left the potential's cell as it was.", "The energies of the metals with a U, and of O₂, F₂ and Cl₂, each have a shift that is fitted to measured formation enthalpies.", "In our tests on fluorides of Cr and Co, the method favoured the metal's higher valence by about 0.2 eV per metal atom, which bears on the energy above the hull.", "A label such as F1 counts that element's sites, in the structure's order.", "The formation energy is relative to bcc Fr (a calculated form, as the solid has never been made), Fe's fitted energy and F₂'s fitted energy.", "Nearly all the compounds of Fr from which the hull is built are copies of like elements' compounds, so a missing competing phase is likelier than usual.", "Francium has no stable isotope, so this crystal is radioactive.", "r²SCAN+U can choose the wrong magnetic order, or give one to a crystal that really has none.", "With a U, an order of the d orbitals can distort a crystal far more than it really does."], "caution": "Some of these results are doubtful; see the notes after them.", "structure": {"origin_choice": 2, "cell": {"a": 7.43, "c": 10.623}, "sites": [["Fr", "4a", 0, 0.75, 0.125], ["Fe", "8d", 0, 0, 0.5], ["F", "8e", 0, 0.25, 0.1829], ["F", "16g", 0.3095, 0.5595, 0.875]], "relaxed_in": "r²SCAN+U (U = 2.5 eV on Fe)", "before_relaxation": {"source": "a guess, made by putting other elements into another crystal's structure, with its cell estimated from like compounds, by learned potentials and a fit to DFT's volumes", "space_group": "Fd-3m", "origin_choice": 2, "cell": {"a": 10.607}, "sites": [["Fr", "8a", 0.125, 0.125, 0.125], ["Fe", "16d", 0.5, 0.5, 0.5], ["F", "48f", 0.4327, 0.125, 0.125]]}}, "values": {"formation_energy_eV_per_atom": -2.738, "energy_above_hull_meV_per_atom": 14, "band_gap_eV": 0.0, "states_at_fermi_level_per_eV_per_atom": 0.35, "unenhanced_sommerfeld_coefficient_mJ_per_K2_per_mol_of_atoms": 0.83, "density_g_per_cm3": 5.08, "volume_Å3_per_atom": 16.29, "magnetic_order": "antiferromagnetic", "kind_of_order_is_decided_in_this_method": true, "net_moment_μB_per_formula_unit": 0.0, "formation_energy_with_spin_orbit_eV_per_atom": -2.737, "band_gap_with_spin_orbit_eV": 0.0, "states_at_fermi_level_with_spin_orbit_per_eV_per_atom": 0.35, "dimensions_of_bonding": 3, "is_polar": false, "nearest_neighbours_Å": {"Fe–F": 1.99, "Fr–F": 3.25}, "neighbours": {"Fr": "18 F (6 at 3.25 to 3.27 and 12 at 3.77 to 3.79 Å)", "Fe": "6 F at 1.99 Å [FeF₆ octahedron]", "F1": "2 Fe at 1.99 Å (138° apart) and 3 Fr (1 at 3.27 and 2 at 3.77 Å)", "F2": "2 Fe at 1.99 Å (140° apart) and 3 Fr (1 at 3.25 and 2 at 3.79 Å)"}, "shortest_distances_of_other_pairs_Å": {"Fe–Fe": 3.72}, "lowest_mixture_of_other_formulas": [{"formula": "FrFeF4", "space_group": "P4/nmm", "share_of_atoms": 0.667, "formation_energy_eV_per_atom": -2.814, "structure_is_by_analogy": true}, {"formula": "FeF2", "space_group": "P4_2/mnm", "share_of_atoms": 0.333, "formation_energy_eV_per_atom": -2.537, "structure_is_from": "the Materials Project"}], "energy_above_that_mixture_meV_per_atom": -16}, "notes_on_the_results": {"notes": ["The states at the Fermi level are averaged over about 0.1 eV. Its bands overlap so little that this average may be what gives it most of them, so they and the Sommerfeld coefficient are only rough.", "The crystal's structure is within 0.1 Å of space group Fd-3m.", "The crystal's relaxation began in space group Fd-3m with 18 atoms in the primitive cell, and didn't keep that symmetry.", "Through its 6 F, Fe shares corners with 6 Fe (Fe–F–Fe 138 to 140°). That count leaves out Fr.", "The crystal lies 14 meV per atom above another structure of this formula, one built by analogy with a form of CsFe₂F₆, in space group Pnma. That structure has a formation energy of −2.751 eV per atom and 16.1 Å³ per atom, and is listed with 36 atoms in its primitive cell. On its own mesh of k-points, that structure's gap is 0.7 eV in r²SCAN+U (a full calculation may find another magnetic order, and a gap that differs by about 1 eV).", "Occupations of the d shells' natural orbitals, out of 1 for each spin, with U = 2.5 eV on Fe: Fe, majority 1.00 × 3, 0.99 × 2 and minority 0.55, 0.13, 0.12, 0.05, 0.04.", "The electrons with a U may settle in several states, and this is the lowest that a search found in this cell. The orbitals with a U have less symmetry than the starting structure, and the atoms were free to follow.", "Any gap is under 0.05 eV, as the valence and conduction bands touch or nearly do.", "The crystal comes out as a metal with its U, which suits insulators: a U favours moments, and an order of charges or orbitals that would open a gap can be missed."]}, "run_times": {"relaxation_and_ground_state": ["r²SCAN+U single point, 10 runs (18 atoms): from 13 s (16 k-points, spin-polarised, light settings) to 2.8 min (3×3×3 k-mesh, spin-polarised) on 4 vCPUs, summing to 11 min.", "r²SCAN+U single point, 12 runs (spin-polarised): from 24 s (18 atoms, 5×5×5 k-mesh, light settings) to 7.8 min (18 atoms, 5×5×5 k-mesh) on 16 vCPUs (Intel Xeon), summing to 28 min.", "r²SCAN+U search for the lowest filling of the orbitals, 3 runs (18 atoms, 2×2×2 k-mesh, spin-polarised, light settings): 2.5 to 24 min each on 4 vCPUs, summing to 41 min.", "r²SCAN+U relaxation, 7 runs (18 atoms, spin-polarised): from 60 s (4×4×4 k-mesh, 4 steps) to 30 min (75 k-points, 10 steps) on 16 vCPUs, summing to 54 min.", "r²SCAN+U relaxation, with its SCF unconverged, 2 runs (18 atoms, spin-polarised): 92 s (75 k-points) and 2.5 min (5×5×5 k-mesh) on 16 vCPUs (Intel Xeon).", "r²SCAN+U single point with band energies (18 atoms, 5×5×5 k-mesh, bands at 96 k-points, spin-polarised): 88 s on 16 vCPUs (Intel Xeon).", "r²SCAN+U single point with density of states (18 atoms, 4×4×4 k-mesh, 8×8×8 k-mesh for the density of states, spin-polarised): 71 s on 16 vCPUs (Intel Xeon).", "r²SCAN+U+SOC single point with density of states (18 atoms, 4×4×4 k-mesh, 8×8×8 k-mesh for the density of states): 3.6 min on 16 vCPUs (AMD EPYC).", "Together these used 28 vCPU-hours."]}}